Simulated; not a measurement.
{"material": "A free film of tetragonal (P4₂/nmc) ZrO2 with (101) faces, 6 layers of cations thick, at its crystal's own lattice, bare, doped with 1 × (1 Sr for Zr and 1 O vacancy) in the cell", "series": ["A free film of a compound in the phase tetragonal (P4₂/nmc) with (101) faces, 6 layers of cations thick, at its crystal's own lattice, bare, doped with 1 × (1 Sr for the host's cation and 1 O vacancy) in the cell. What changes is the compound.", "A free film of ZrO2, 6 layers of cations thick, with 4 in each, at its crystal's own lattice, doped with 1 × (1 Sr for Zr and 1 O vacancy) in the cell. What changes is the phase and its face.", "A free film of tetragonal (P4₂/nmc) ZrO2 with (101) faces, 6 layers of cations thick, at its crystal's own lattice, bare, doped with 1 × (a dopant's neutral group) in the cell. What changes is the dopant.", "A free film of tetragonal (P4₂/nmc) ZrO2 with (101) faces, 6 layers of cations thick, at its crystal's own lattice, with both faces ended alike, doped with 1 × (1 Sr for Zr and 1 O vacancy) in the cell. What changes is the ending."], "method": "Plane-wave PAW DFT in VASP 6.6.1, with static nuclei and a 600 eV cutoff, on a neutral periodic film of Zr23SrO47 with 14 Å of vacuum and a dipole correction. It was cut from the crystal's r²SCAN+rVV10 structure (indexed on a cell of 3.595, 3.595 and 5.204 Å at 90.0°, 90.0° and 90.0°), with a face of 7.189 × 7.275 Å at 60.4°. Energies are on a 1×2 k-mesh that is shifted off Γ. Levels are on a 2×2 one with Γ, which can miss a band's edge, and so are HSE06's energies, as differences from r²SCAN+rVV10's. One-shot HSE06 is HSE06's energy and levels on r²SCAN+rVV10's orbitals, without self-consistency. There is no vibrational energy, substrate or electrode. The cell has 24 cation sites, 4 in each layer, so the dopants aren't dilute. At each depth the learned potential PET-MAD, with an electrostatic term of ours, searched their sites and surroundings, from the undoped film's r²SCAN+rVV10 structure. The dopants stay in the named layers of cations, or for an anion beside them, and anything that only balances their charge may lie about a layer further. The middle is only 2 layers under a face's, so it isn't the bulk. It is both central layers, which dopants may share, so the sign of the vacuum's step there can depend on which the search took. r²SCAN+rVV10 relaxed the lowest few, with every atom free and steps from PET-MAD, and the other functionals' values are single points on the lowest that keeps the phase, or failing that the lowest. For the solution energy the undoped film takes up 1 cation of rock-salt SrO and gives off 1 cation of monoclinic ZrO2. By our own mark, a doped film keeps its phase if the bonds of the half of its cations that lie furthest from the dopants are, as vectors, within 0.16 Å of the undoped film's on average.", "known_errors": ["r²SCAN+rVV10's segregation energies, against 4 estimated from annealed surfaces (Y in ZrO2 and Al2O3, Ca in MgO and Mg in Al2O3): 143% off on average (our mark is 50%), and 3 are too large in size; 4 of 4 have the right sign. This missed our marks. Their trends across dopants, and the solution energies, are unchecked.", "The crystals' ionisation energies in HSE06, one-shot or self-consistent, against 9 from photoemission on oxides and GaN: 7% off on average (our mark is 10%), and 3 are too large in size; the changes between them are 71% off (mark 50%), and 24 of 27 go the right way. This missed our marks.", "A search with twice the effort, from another seed, found a lower form, by over 0.05 eV a cell, in 3 of 35 of the dopants' depths that keep their phase. The largest gain was 1.05 eV a cell, or 70% of their mean solution energy.", "In PBEsol, Quantum ESPRESSO's energies for each area differ from VASP's by 1.1% on average, in 82 of our bare films.", "On average over the 319 of our bare ZrO2 films that had both, one-shot HSE06 differs from self-consistent HSE06 by 0.2% in the energy for each area, +0.05 eV (+0.6%) in the ionisation energy and +0.12 eV (+2.4%) in the gap.", "A dopant's own empty level may be further off. One-shot gaps are wider than self-consistent ones by 10% in TiO2, 32% in CeO2, and within 5% of them in our other compounds that had both.", "A doped film often has several nearly tied forms, and which is lowest can change the vacuum's step by 1 eV, or as much as its whole size."], "doubts": ["Some of these results are doubtful; see the notes after them."], "thickness_at_the_crystal's_density_nm": 1.77, "segregation_energy_eV_per_Sr": {"about": "The film's energy with the dopants there, over that with them in its middle.", "in the top layer": {"r²SCAN+rVV10": -1.989, "r²SCAN": -1.883, "PBEsol": -1.813, "LDA": -1.993, "one-shot HSE06": -1.881, "methods_agree_on_the_sign": "yes"}, "in the second layer": {"r²SCAN+rVV10": -0.776, "r²SCAN": -0.747, "PBEsol": -0.742, "LDA": -0.817, "one-shot HSE06": -0.75, "methods_agree_on_the_sign": "yes"}}, "about_the_edges": "Against the vacuum beside each face. The film's own edges are its last filled and first empty levels, wherever in the film they lie.", "the_undoped_film's_own_edges_eV": {"r²SCAN+rVV10": {"top": {"ionisation_energy": 7.14, "electron_affinity": 2.93}, "bottom": {"ionisation_energy": 7.14, "electron_affinity": 2.93}, "gap": 4.21}, "one-shot HSE06": {"top": {"ionisation_energy": 7.88, "electron_affinity": 2.45}, "bottom": {"ionisation_energy": 7.88, "electron_affinity": 2.45}, "gap": 5.44}}, "about_the_sites": "Coordinations are Hoppe's effective ones, with their weighted bond lengths, and charges are Bader's. A vacancy's place is the undoped film's O site that is left over when the others are paired with the doped film's anions. Those often move so that two or more sites share the vacancy, and another of them, a few Å away, could then as well have been given.", "with_the_dopants": {"in the top layer": {"search": "PET-MAD relaxed 579 starts, of which 58 left the phase, and r²SCAN+rVV10 relaxed 3. Of PET-MAD's starts, 7 came from the forms that like dopants or hosts take. The others ended +0.22 and +0.27 eV from this one.", "r²SCAN+rVV10_change_in_the_bonds_far_from_them_A": 0.02, "that_change_in_each_layer_from_the_top_A": [0.52, 0.23, 0.06, 0.01, 0.02, 0.04], "solution_energy_eV_per_Sr": {"r²SCAN+rVV10": -1.722, "r²SCAN": -1.767, "PBEsol": -1.745, "LDA": -1.77, "one-shot HSE06": -1.907, "methods_agree_on_the_sign": "yes"}, "change_from_the_undoped_film_in_the_top's_vacuum_over_the_bottom's_eV": {"r²SCAN+rVV10": -0.79, "r²SCAN": -0.79, "PBEsol": -0.78, "LDA": -0.78}, "the_film's_own_edges_eV": {"r²SCAN+rVV10": {"top": {"ionisation_energy": 6.23, "electron_affinity": 2.1}, "bottom": {"ionisation_energy": 7.02, "electron_affinity": 2.89}, "gap": 4.12}, "one-shot HSE06": {"top": {"ionisation_energy": 7.0, "electron_affinity": 1.62}, "bottom": {"ionisation_energy": 7.79, "electron_affinity": 2.4}, "gap": 5.39}}, "r²SCAN+rVV10_sites": [{"what": "Sr", "depth_under_the_top_layer_A": -0.17, "coordination": 7.0, "bond_A": 2.509, "bader_charge_e": 1.63}, {"what": "O vacancy", "depth_under_the_top_layer_A": 0.73, "distances_to_those_before_A": [4.05]}]}, "in the second layer": {"search": "PET-MAD relaxed 583 starts, of which 82 left the phase, and r²SCAN+rVV10 relaxed 3. Of PET-MAD's starts, 11 came from the forms that like dopants or hosts take. The others ended +0.00 and +0.21 eV from this one.", "r²SCAN+rVV10_change_in_the_bonds_far_from_them_A": 0.03, "that_change_in_each_layer_from_the_top_A": [0.54, 0.4, 0.14, 0.04, 0.02, 0.02], "solution_energy_eV_per_Sr": {"r²SCAN+rVV10": -0.51, "r²SCAN": -0.631, "PBEsol": -0.674, "LDA": -0.595, "one-shot HSE06": -0.777, "methods_agree_on_the_sign": "yes"}, "change_from_the_undoped_film_in_the_top's_vacuum_over_the_bottom's_eV": {"r²SCAN+rVV10": -0.85, "r²SCAN": -0.85, "PBEsol": -0.78, "LDA": -0.79}, "the_film's_own_edges_eV": {"r²SCAN+rVV10": {"top": {"ionisation_energy": 6.29, "electron_affinity": 2.03}, "bottom": {"ionisation_energy": 7.14, "electron_affinity": 2.88}, "gap": 4.26}, "one-shot HSE06": {"top": {"ionisation_energy": 7.03, "electron_affinity": 1.54}, "bottom": {"ionisation_energy": 7.89, "electron_affinity": 2.39}, "gap": 5.49}}, "r²SCAN+rVV10_sites": [{"what": "Sr", "depth_under_the_top_layer_A": 2.93, "coordination": 7.8, "bond_A": 2.464, "bader_charge_e": 1.6}, {"what": "O vacancy", "depth_under_the_top_layer_A": 0.76, "distances_to_those_before_A": [4.04]}]}, "in the middle": {"search": "PET-MAD relaxed 629 starts, of which 540 left the phase, and r²SCAN+rVV10 relaxed 3. Of PET-MAD's starts, 10 came from the forms that like dopants or hosts take. The others ended -0.13 (out of the phase) and +0.00 (out of the phase) eV from this one.", "r²SCAN+rVV10_change_in_the_bonds_far_from_them_A": 0.15, "that_change_in_each_layer_from_the_top_A": [0.39, 0.52, 0.44, 0.18, 0.06, 0.06], "solution_energy_eV_per_Sr": {"r²SCAN+rVV10": 0.267, "r²SCAN": 0.116, "PBEsol": 0.068, "LDA": 0.223, "one-shot HSE06": -0.027, "methods_agree_on_the_sign": "too close to tell"}, "change_from_the_undoped_film_in_the_top's_vacuum_over_the_bottom's_eV": {"r²SCAN+rVV10": -0.15, "r²SCAN": -0.15, "PBEsol": -0.14, "LDA": -0.14}, "the_film's_own_edges_eV": {"r²SCAN+rVV10": {"top": {"ionisation_energy": 7.02, "electron_affinity": 2.69}, "bottom": {"ionisation_energy": 7.17, "electron_affinity": 2.84}, "gap": 4.33}, "one-shot HSE06": {"top": {"ionisation_energy": 7.76, "electron_affinity": 2.19}, "bottom": {"ionisation_energy": 7.91, "electron_affinity": 2.34}, "gap": 5.57}}, "r²SCAN+rVV10_sites": [{"what": "Sr", "depth_under_the_top_layer_A": 5.9, "coordination": 7.9, "bond_A": 2.48, "bader_charge_e": 1.6}, {"what": "O vacancy", "depth_under_the_top_layer_A": 3.62, "distances_to_those_before_A": [4.11]}]}}, "r²SCAN+rVV10_structure_with_the_dopants_in_the_top_layer": {"cell_A": [[7.189, 0.0, 0.0], [3.595, 6.325, 0.0], [0.0, 0.0, 30.6]], "fractional_positions": {"O": "0.1173 0.2631 0.7705; 0.6516 0.7926 0.7589; 0.0532 0.7927 0.7588; 0.6541 0.1895 0.7580; 0.2722 0.9533 0.7155; 0.8132 0.4070 0.7112; 0.2772 0.4071 0.7112; 0.9179 0.6608 0.6750; 0.4909 0.0549 0.6691; 0.9520 0.0548 0.6691; 0.4404 0.6171 0.6664; 0.1034 0.2911 0.6288; 0.6084 0.2811 0.6223; 0.1237 0.7337 0.6137; 0.6398 0.7340 0.6136; 0.2686 0.9595 0.5769; 0.7707 0.9562 0.5712; 0.8048 0.3909 0.5666; 0.3019 0.3909 0.5666; 0.4393 0.6189 0.5273; 0.9399 0.6176 0.5264; 0.4659 0.0544 0.5171; 0.9769 0.0545 0.5171; 0.6074 0.2824 0.4786; 0.1077 0.2820 0.4785; 0.1415 0.7149 0.4693; 0.6404 0.7149 0.4693; 0.7761 0.9440 0.4306; 0.2767 0.9428 0.4303; 0.8087 0.3793 0.4207; 0.3094 0.3793 0.4207; 0.9467 0.6045 0.3819; 0.4468 0.6043 0.3817; 0.4763 0.0430 0.3730; 0.9765 0.0429 0.3730; 0.6131 0.2683 0.3328; 0.1130 0.2685 0.3328; 0.6444 0.7087 0.3246; 0.1457 0.7085 0.3246; 0.7846 0.9303 0.2871; 0.2840 0.9317 0.2868; 0.8128 0.3684 0.2787; 0.3131 0.3680 0.2787; 0.9518 0.5929 0.2362; 0.4512 0.5940 0.2362; 0.9801 0.0406 0.2296; 0.4830 0.0403 0.2295", "Sr": "0.4525 0.5925 0.7470", "Zr": "0.9567 0.5840 0.7400; 0.9626 0.1014 0.7396; 0.4338 0.1013 0.7396; 0.2874 0.9231 0.6466; 0.7757 0.4362 0.6447; 0.2866 0.4359 0.6447; 0.7838 0.9303 0.6376; 0.1230 0.2516 0.5469; 0.6178 0.2621 0.5463; 0.1199 0.7571 0.5456; 0.6207 0.7570 0.5456; 0.9591 0.5784 0.4503; 0.4586 0.5794 0.4496; 0.4560 0.0827 0.4494; 0.9575 0.0827 0.4494; 0.7960 0.9036 0.3544; 0.2958 0.9041 0.3541; 0.7918 0.4102 0.3523; 0.2921 0.4101 0.3522; 0.1307 0.2289 0.2602; 0.6323 0.2260 0.2602; 0.6272 0.7431 0.2564; 0.1276 0.7430 0.2564"}}, "notes_on_the_results": {"doubts": ["The film with the dopants in the middle is only metastable. Another, in which the bonds far from them change by 0.48 Å, lies 0.13 eV a cell lower in r²SCAN+rVV10. No barrier towards the lower film was calculated, so this one may only rest on a shoulder on the way there.", "With the dopants in the middle, the bonds of a face's layer change by 0.39 Å, though the film passes our mark, so the values that count from it include that rearrangement.", "The undoped film may have such a lower form too, whether or not its own record has found one, so this doesn't show that the dopants cause it."]}, "run_times": ["a crystal's r²SCAN+rVV10 relaxation in VASP, with steps from PET-MAD, 2 runs (12 atoms): 274 to 305 s each on 16 vCPUs (AMD EPYC).", "a search of the faces with the learned potential PET-MAD, 2 runs (72 atoms): 197 to 273 s each on 16 vCPUs (Intel Xeon).", "a film's r²SCAN+rVV10 relaxation in VASP, with steps from PET-MAD, 10 runs (71 to 72 atoms): 809 to 2,301 s each on 16 vCPUs (AMD EPYC, Intel Xeon).", "a search of the dopants' sites with the learned potential PET-MAD, 12 runs (71 atoms): 269 to 715 s each on 32 vCPUs (AMD EPYC, Intel Xeon).", "a search of the dopants' sites with the learned potential PET-MAD, 7 runs (71 atoms): 18 to 144 s each on 8 vCPUs (AMD EPYC, Intel Xeon).", "a film's single points in VASP, in r²SCAN+rVV10, r²SCAN, PBEsol and the LDA, with Bader's charges by critic2, 4 runs (71 to 72 atoms): 1,281 to 2,061 s each on 16 vCPUs (AMD EPYC, Intel Xeon).", "a film's one-shot HSE06 single point in VASP, after one in r²SCAN+rVV10, 4 runs (71 to 72 atoms): 1,285 to 1,711 s each on 32 vCPUs (AMD EPYC, Intel Xeon).", "a crystal's single points in VASP, in r²SCAN+rVV10, r²SCAN, PBEsol and the LDA, with Bader's charges by critic2, 2 runs (2 to 12 atoms): 99 to 263 s each on 8 vCPUs (AMD EPYC).", "a crystal's one-shot HSE06 single point in VASP, after one in r²SCAN+rVV10, 3 runs (2 to 12 atoms): 41 to 312 s each on 8 vCPUs (AMD EPYC).", "a crystal's r²SCAN+rVV10 relaxation in VASP, with steps from PET-MAD (2 atoms): 77 s on 8 vCPUs (AMD EPYC).", "a crystal's single points in VASP, in r²SCAN+rVV10, r²SCAN, PBEsol and the LDA, with Bader's charges by critic2 (12 atoms): 179 s on 16 vCPUs (AMD EPYC)."]}